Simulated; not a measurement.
{"formula": "SnGeS3", "space_group": "P2_1/c", "property": "relaxed structure and ground state", "method": {"name": "rVV10", "program": "VASP 6.6.1", "in_general": "The crystal is relaxed with density functional theory in VASP, a plane-wave PAW code, using rVV10, a nonlocal van der Waals functional, with spin. DFT starts from a learned potential's guess (PET-MAD or PET-OMat) where that lies near the starting structure, and from the starting structure too where the guess goes far. A few collinear magnetic orders are tried wherever a moment survives, and the relaxation keeps the starting symmetry unless such an order lowers it. All this is at 0 K, for perfectly ordered crystals, without zero-point energy, spin–orbit coupling or a Hubbard U. VASP gives the energies, forces and stresses, and our own optimiser moves the atoms and the cell, with the stress corrected for the finite cutoff."}, "values": {"volume_Å3_per_atom": 25.15, "density_g_per_cm3": 3.8, "formation_energy_eV_per_atom": -0.432, "band_gap_eV": 1.16, "least_direct_gap_eV": 1.42, "magnetic_order": "none"}, "structure": {"cell": {"a": 7.294, "b": 10.244, "c": 6.978, "beta": 105.27}, "sites": [["Sn", "4e", 0.1285, 0.0846, 0.2709], ["Ge", "4e", 0.3239, 0.7064, 0.4985], ["S", "4e", 0.0537, 0.6783, 0.9228], ["S", "4e", 0.227, 0.5017, 0.4123], ["S", "4e", 0.4814, 0.2108, 0.6823]], "relaxed_in": "rVV10", "starting_structure": "a measured one from the Crystallography Open Database", "before_relaxation": {"space_group": "P2_1/c", "cell": {"a": 7.27, "b": 10.197, "c": 6.846, "beta": 105.34}, "sites": [["Sn", "4e", 0.1247, 0.0815, 0.2738], ["Ge", "4e", 0.3189, 0.7084, 0.4967], ["S", "4e", 0.0519, 0.6783, 0.9191], ["S", "4e", 0.2241, 0.5054, 0.4132], ["S", "4e", 0.4874, 0.2158, 0.6856]]}}, "measured": ["Measured at an unlisted temperature: a = 7.270 Å, b = 10.197 Å, c = 6.846 Å and β = 105.34° (Sejkora et al., European Journal of Mineralogy, 2001; COD 9005509). The relaxed volume is 2.8% larger. In the measured cell, the relaxed fractional coordinates put every atom within 0.07 Å of its measured place."], "notes_on_the_results": {"notes": ["Relaxed SnGeS₃: space group P2_1/c, 20 atoms in the primitive cell, 25.15 Å³ per atom, 3.80 g/cm³", "Neighbours: Sn has 5 S at 2.71 to 3.00 Å [2 more S at 3.50 to 3.56 Å]. Ge has 4 S (2 at 2.24, 1 at 2.30 and 1 at 2.31 Å) [GeS₄ tetrahedron, angles 102 to 120°]. S1 has 1 Ge at 2.24 Å and 3 Sn (1 at 2.92, 1 at 2.96 and 1 at 3.00 Å). S2 has 1 Ge at 2.24 Å and 2 Sn at 2.71 and 2.92 Å. S3 has 2 Ge at 2.30 and 2.31 Å (103° apart). The shortest Sn–Ge distance is 3.57 Å and Ge–Ge 3.60 Å.", "The strongest bonds, judged by their lengths, form layers, and the shortest contact between those is Sn–S at 3.50 Å.", "DFT ends in this structure both from the starting structure and from a learned potential's guess.", "Formation energy: −0.432 eV per atom, from grey Sn (space group Fd-3m), Ge (space group Fd-3m) and orthorhombic S₈ (space group Fddd).", "Magnetism: no moments survive from a start with parallel spins.", "Band gap (rVV10): 1.16 eV, indirect, from the zone-boundary point k = (0.5, 0, 0) to Γ. The least direct gap is 1.42 eV, at Γ. Here k is in the reciprocal axes of the conventional cell."]}, "run_times": {"this_calculation": ["VASP, rVV10 single point, 2 runs (20 atoms, spin-polarised, light settings): 70 s (12 k-points) and 93 s (8 k-points) on 32 vCPUs (AMD EPYC).", "The learned potential PET-OMat, finite-difference Hessian to precondition DFT's relaxation, 3 runs (20 atoms): 11 to 12 s each on 4 vCPUs (AMD EPYC), summing to 35 s.", "VASP, rVV10 relaxation, 3 runs (20 atoms): from 6.2 min (48 k-points, 3 steps) to 8.7 min (8 k-points, 4 steps) on 32 vCPUs (AMD EPYC), summing to 22 min.", "VASP, rVV10 single point with band energies (20 atoms, 20 k-points, bands at 91 k-points): 8.5 min on 32 vCPUs (AMD EPYC).", "Together these used 18 vCPU-hours."]}}